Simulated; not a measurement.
{"formula": "CsHfCl14", "space_group": "P1", "property": "relaxed structure and formation energy", "method": {"name": "r²SCAN+rVV10", "program": "dft", "known_error": "On layered crystals in our tests, it missed measured formation enthalpies by 0.08 eV per atom and volumes by 1.9% on average. Its competing phases and elements may have used any of our builds. Put on one zero, their energies agreed within 0.13 meV per atom in nine of ten, but about one magnetic run in fifty ended in another state."}, "notes": ["DFT took every step of the relaxation. No distortion of lower symmetry was looked for, except any that an order of spins or orbitals brings, so the crystal may be unstable against one.", "The values with spin–orbit coupling rest on a further run, with no atom moved and the spins started along c. All the others leave it out.", "The hull is built from a list of measured and predicted phases of these elements, in the same method. Most of those were relaxed by a learned potential and then loosely by DFT, which in a few left the potential's cell as it was.", "In our tests the cohesive energies of 22 transition metals missed by 0.4 eV per atom on average, and a compound carries its elements' errors in proportion.", "A label such as Cl1 counts that element's sites, in the structure's order.", "The formation energy is relative to bcc Cs, hcp Hf and Cl₂ molecules.", "Where the moments lie on non-metals, the gap in r²SCAN+rVV10 can be far narrower than a hybrid functional's.", "r²SCAN+rVV10 can choose the wrong magnetic order, or give one to a crystal that really has none."], "caution": "Some of these results are doubtful; see the notes after them.", "values": {"formation_energy_eV_per_atom": -1.058, "energy_above_hull_meV_per_atom": 77, "cohesive_energy_eV_per_atom": 2.67, "band_gap_eV": 0.56, "gap_is_direct": false, "least_direct_gap_eV": 0.57, "density_g_per_cm3": 2.77, "volume_Å3_per_atom": 30.23, "magnetic_order": "ferromagnetic", "kind_of_order_is_decided_in_this_method": false, "net_moment_μB_per_formula_unit": 1.0, "formation_energy_with_spin_orbit_eV_per_atom": -1.057, "band_gap_with_spin_orbit_eV": 0.55, "dimensions_of_bonding": 2, "is_polar": true, "nearest_neighbours_Å": {"Cl–Cl": 2.01, "Hf–Cl": 2.35, "Cs–Cl": 3.41}, "neighbours": {"Cs": "12 Cl at 3.41 to 3.94 Å", "Hf": "6 Cl at 2.35 to 2.58 Å [HfCl₆ octahedron, angles 71 to 106°]", "Cl1 and Cl7": "1 Cl at 2.02 Å", "Cl2, Cl4 and Cl5": "1 Hf at 2.35 to 2.58 Å and 1 Cs at 3.59 to 3.94 Å", "Cl3": "1 Hf at 2.49 Å, 1 Cl at 2.72 Å (Hf–Cl–Cl 113°) and 1 Cs at 3.41 Å", "Cl6": "2 Cl at 2.02 and 2.72 Å (179° apart)", "Cl8": "1 Hf at 2.41 Å and 1 Cs at 3.45 Å", "Cl9, Cl10, Cl11, Cl12 and Cl13": "1 Cl at 2.01 to 2.02 Å and 1 Cs at 3.52 to 3.80 Å", "Cl14": "1 Hf at 2.47 Å and 2 Cs at 3.52 and 3.67 Å"}, "lowest_mixture_of_other_formulas": [{"formula": "Cl2", "space_group": "Cmce", "share_of_atoms": 0.562, "formation_energy_eV_per_atom": -0.207, "structure_is_from": "the Materials Project"}, {"formula": "CsHf2Cl9", "space_group": "P2/c", "share_of_atoms": 0.25, "formation_energy_eV_per_atom": -2.264, "structure_is_by_analogy": true}, {"formula": "Cs2HfCl6", "space_group": "Fm-3m", "share_of_atoms": 0.188, "formation_energy_eV_per_atom": -2.414, "structure_is_from": "the Materials Project"}], "energy_above_that_mixture_meV_per_atom": 77}, "structure": {"cell": {"a": 7.98, "b": 7.078, "c": 9.259, "alpha": 87.04, "beta": 109.45, "gamma": 101.15}, "sites": [["Cs", "1a", 0, 0, 0], ["Hf", "1a", 0.3674, 0.5976, 1.0202], ["Cl", "1a", 0.1174, 0.773, 0.5268], ["Cl", "1a", 0.2478, 0.3824, 0.7778], ["Cl", "1a", 0.4075, 0.2933, 1.1644], ["Cl", "1a", 0.3357, 0.8809, 0.8601], ["Cl", "1a", 0.4027, 0.7716, 0.2408], ["Cl", "1a", 0.4932, 0.3425, 0.472], ["Cl", "1a", 0.5595, 0.3856, 0.7001], ["Cl", "1a", 0.6684, 0.6123, 1.0122], ["Cl", "1a", 0.7961, 0.1991, 0.2629], ["Cl", "1a", 0.6024, -0.1047, 0.6677], ["Cl", "1a", 0.8178, 0.8568, 0.6111], ["Cl", "1a", 1.0675, 0.2379, 0.3522], ["Cl", "1a", 0.9384, 0.7026, 0.315], ["Cl", "1a", 1.0357, 0.5004, 0.9508]], "relaxed_in": "r²SCAN+rVV10", "before_relaxation": {"source": "a calculated one from the Alexandria database", "space_group": "P1", "cell": {"a": 8.248, "b": 8.773, "c": 9.459, "alpha": 100.94, "beta": 108.67, "gamma": 102.44}, "sites": [["Cs", "1a", 0, 0, 0], ["Hf", "1a", 0.2959, 0.6372, 0.9032], ["Cl", "1a", 0.0416, 0.8147, 0.4605], ["Cl", "1a", 0.1778, 0.4635, 0.6188], ["Cl", "1a", 0.2788, 0.3748, 0.9767], ["Cl", "1a", 0.3079, 0.8859, 0.8202], ["Cl", "1a", 0.32, 0.7739, 0.1528], ["Cl", "1a", 0.3734, 0.4083, 0.2765], ["Cl", "1a", 0.4523, 0.4295, 0.5108], ["Cl", "1a", 0.5967, 0.6529, 0.9158], ["Cl", "1a", 0.6336, 0.121, 0.085], ["Cl", "1a", 0.6627, 0.081, 0.6666], ["Cl", "1a", 0.8274, 0.9775, 0.5894], ["Cl", "1a", 0.8502, 0.2672, 0.2735], ["Cl", "1a", 0.8579, 0.741, 0.2396], ["Cl", "1a", 0.9652, 0.5528, 0.786]]}}, "notes_on_the_results": {"notes": ["The crystal's relaxation moved far from the starting structure.", "The strongest bonds, judged by their lengths, form layers and separate Cl₂ groups, and the shortest contact between those is Cl–Cl at 2.72 Å.", "Started from a learned potential's guess instead, DFT relaxes the crystal into another form, which isn't clearly lower.", "Another structure of this formula, one from Alexandria in space group P1 too, lies 5 meV per atom above the crystal, which counts as a tie, and its volume is about 2% smaller.", "The magnetic order is undecided, since the lowest states are too close to rank with confidence. The spins lie 7.1 Å or more apart and hardly couple, so they would be paramagnetic at all but the lowest temperatures.", "The band gap is indirect, from a point near k = (0.42, −0.08, 0.33) to a point near k = (0.29, 0.38, 0.03). Both edges of the gap belong to the minority spin. The least direct gap within one spin lies at a point near k = (0.35, −0.13, 0.23). Here k is in the reciprocal axes of the conventional cell."]}, "run_times": {"relaxation_and_ground_state": ["The learned potential PET-MAD, first guess at the structure, which DFT may not use (16 atoms): 15 s on 4 vCPUs (AMD EPYC).", "r²SCAN+rVV10 single point, 34 runs: from 9 s (16 atoms, 45 k-points, light settings) to 1.7 min (32 atoms, 30 k-points, spin-polarised, light settings) on 16 vCPUs, summing to 17 min.", "r²SCAN+rVV10 relaxation, 10 runs: from 11 s (16 atoms, 24 k-points, spin-polarised, 2 steps) to 3.9 min (16 atoms, 80 k-points, spin-polarised, 17 steps) on 16 vCPUs (Intel Xeon), summing to 15 min.", "r²SCAN+rVV10 single point with band energies, 3 runs (16 atoms, spin-polarised): from 18 s (36 k-points, bands at 20 k-points) to 78 s (96 k-points, bands at 155 k-points) on 16 vCPUs, summing to 2.4 min.", "r²SCAN+rVV10+SOC single point with band energies (16 atoms, 36 k-points, bands at 20 k-points): 2.3 min on 16 vCPUs (Intel Xeon).", "Together these used 9.8 vCPU-hours."]}}